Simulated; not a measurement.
{"formula": "Tl2SrPuCl8", "space_group": "P-1", "property": "Bader charges", "method": {"name": "r²SCAN+U (U = 1 eV on Pu), with Bader's analysis of the density", "program": "our DFT code", "known_error": "In our tests on over 100 crystals, our DFT code's and VASP's mean charges of an element differed by 0.01 e in the median, and by about 0.3 e at most, in perchlorates, where our DFT code's match a calculation with all the electrons."}, "notes": ["Sites are numbered by element in the order of the structure's list, and are given only where an element's atoms differ by 0.05 e or more.", "A Bader charge is not an oxidation state: in a salt it's usually smaller, and in an alloy it also counts how the atoms share the space.", "Our own script averages the atoms' charges, and gives any maximum of the density on a bond between two like atoms of a non-metal or metalloid to those atoms.", "The values leave out spin–orbit coupling.", "The remaining notes are on the crystal's structure and ground state.", "An order of f orbitals can distort a crystal far more here than it really does.", "r²SCAN+U can choose the wrong magnetic order, or give one to a crystal that really has none."], "caution": "The crystal's structure or ground state is in some doubt; see the notes after the results.", "structure": {"cell": {"a": 6.463, "b": 7.333, "c": 8.788, "alpha": 90.75, "beta": 90.38, "gamma": 93.9}, "sites": [["Tl", "2i", 0.4876, 0.4901, 0.7513], ["Sr", "1a", 0, 0, 0], ["Pu", "1b", 0, 0, 0.5], ["Cl", "2i", 0.1204, 0.7899, 0.2737], ["Cl", "2i", 0.13, 0.7974, 0.7241], ["Cl", "2i", 0.3449, 0.1913, 0.4847], ["Cl", "2i", 0.3621, 0.2424, 0.0058]], "relaxed_in": "r²SCAN+U (U = 1 eV on Pu)", "starting_structure": "a calculated one from the Alexandria database"}, "values": {"mean_charges_e": {"Tl": 0.78, "Sr": 1.66, "Pu": 2.3, "Cl": -0.69}, "charges_of_unlike_sites_e": {"Cl1": -0.69, "Cl2": -0.69, "Cl3": -0.62, "Cl4": -0.76}, "mean_basin_volumes_Å3": {"Tl": 33.5, "Sr": 20.1, "Pu": 18.2, "Cl": 35.2}}, "ground_state": {"method": "r²SCAN+U", "program": "our DFT code", "energy_above_hull_meV_per_atom": 68, "magnetic_order": "ferromagnetic", "kind_of_order_is_decided_in_this_method": false}, "notes_on_the_results": {"notes": ["The basins leave out 7% of the cell, where the density is under 0.001 electrons per bohr³.", "The remaining notes are on the crystal's structure and ground state.", "The crystal's relaxation began in space group P2/m with 12 atoms in the primitive cell, and didn't keep that symmetry.", "The ground state's moments on plutonium are the spins alone, without the orbital moments that spin–orbit coupling brings. The real moments on plutonium, and their order, may be quite different, or they may vanish.", "The magnetic order is undecided, since the lowest states are too close to rank with confidence."]}, "run_times": {"this_property": ["Our DFT code, r²SCAN+U single point with Bader charges (12 atoms, 96 k-points, spin-polarised): 53 s on 16 vCPUs (Intel Xeon)."]}}